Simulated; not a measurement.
{"formula": "Gd3Si2O6Cl5", "space_group": "C2/m", "property": "electric field gradients and quadrupole couplings", "method": {"name": "r²SCAN", "program": "dft", "known_error": "In our tests on 74 crystals, none a known magnet or with a U, 83 quadrupole couplings lay typically 10% from the measured ones, but small ones can be far off, and in four salts with nearly degenerate d orbitals Fe's Mössbauer splittings were mostly 1.6 to 3 times too large."}, "notes": ["The gradients are for atoms at rest. Vzz is the tensor's principal value of largest size. A coupling is the size of eQVzz/h, for the isotope's tabulated quadrupole moment Q (Stone, IAEA, INDC(NDS)-0833, 2021). A site's number counts its element's sites in the structure's order.", "Spin–orbit coupling is left out, which can move the gradients at and beside Gd. In our tests it moved some heavy elements' by next to nothing, and Bi's in Bi₂Se₃ by over half.", "The gradient at Gd1 and Gd2 is less sure than the known error says: in our tests on three metals, Gd's was 0.4 to 1.6 times the measured one.", "The gradients are those of the magnetic state, whose order, uneven filling of the orbitals or slight distortion can give a site a gradient or an asymmetry that the structure's symmetry forbids. Where it makes a site's atoms differ, the largest is given. An NQR line leaves out the hyperfine field of that order, which would split it.", "The remaining notes are on the crystal's structure and ground state.", "The gap in r²SCAN is typically 20 to 30% too narrow, by our tests.", "r²SCAN can choose the wrong magnetic order, or give one to a crystal that really has none."], "caution": "The crystal's structure or ground state is in some doubt; see the notes after the results.", "structure": {"cell": {"a": 10.616, "b": 10.496, "c": 11.79, "beta": 103.16}, "sites": [["Gd", "4e", 0.25, 0.25, 0], ["Gd", "8j", 0.1667, 0.2484, 0.669], ["Si", "8j", 0.0361, 0.1447, 0.1429], ["O", "4g", 0, 0.1434, 0], ["O", "4i", 0.0473, 0, 0.1905], ["O", "8j", 0.0865, 0.2173, 0.8281], ["O", "8j", 0.1738, 0.2163, 0.1719], ["Cl", "4i", 0.2268, 0, 0.6678], ["Cl", "4i", 0.3142, 0, 0.0034], ["Cl", "4i", 0.3799, 0, 0.3576], ["Cl", "8j", 0.1058, 0.2159, 0.4202]], "relaxed_in": "r²SCAN", "starting_structure": "a calculated one from the Materials Project"}, "values": {"sites": {"Gd1": {"Vzz_1e21_V_per_m2": -26.7, "asymmetry": 0.17, "isotope": "155Gd", "quadrupole_coupling_size_MHz": 819, "highest_NQR_line_MHz": 411}, "Gd2": {"Vzz_1e21_V_per_m2": -11.3, "asymmetry": 0.28, "isotope": "155Gd", "quadrupole_coupling_size_MHz": 347, "highest_NQR_line_MHz": 176}, "Si": {"Vzz_1e21_V_per_m2": 3.84, "asymmetry": 0.62}, "O1": {"Vzz_1e21_V_per_m2": 7.99, "asymmetry": 0.27, "isotope": "17O", "quadrupole_coupling_size_MHz": 4.95, "highest_NQR_line_MHz": 1.46}, "O2": {"Vzz_1e21_V_per_m2": 9.04, "asymmetry": 0.29, "isotope": "17O", "quadrupole_coupling_size_MHz": 5.6, "highest_NQR_line_MHz": 1.65}, "O3": {"Vzz_1e21_V_per_m2": 4.19, "asymmetry": 0.36, "isotope": "17O", "quadrupole_coupling_size_MHz": 2.6, "highest_NQR_line_MHz": 0.76}, "O4": {"Vzz_1e21_V_per_m2": 4.22, "asymmetry": 0.38, "isotope": "17O", "quadrupole_coupling_size_MHz": 2.62, "highest_NQR_line_MHz": 0.764}, "Cl1": {"Vzz_1e21_V_per_m2": 7.11, "asymmetry": 0.32, "Vzz_axis": "along b", "isotope": "35Cl", "quadrupole_coupling_size_MHz": 14.1, "highest_NQR_line_MHz": 7.15}, "Cl2": {"Vzz_1e21_V_per_m2": 7.19, "asymmetry": 0.51, "Vzz_axis": "along b", "isotope": "35Cl", "quadrupole_coupling_size_MHz": 14.2, "highest_NQR_line_MHz": 7.4}, "Cl3": {"Vzz_1e21_V_per_m2": 7.37, "asymmetry": 0.09, "Vzz_axis": "along b (towards a neighbouring Gd)", "isotope": "35Cl", "quadrupole_coupling_size_MHz": 14.6, "highest_NQR_line_MHz": 7.29}, "Cl4": {"Vzz_1e21_V_per_m2": -5.21, "asymmetry": 0.4, "Vzz_axis": "at 82° to its shortest bond (to Gd)", "isotope": "35Cl", "quadrupole_coupling_size_MHz": 10.3, "highest_NQR_line_MHz": 5.28}}}, "ground_state": {"method": "r²SCAN", "program": "dft", "energy_above_hull_meV_per_atom": 2, "magnetic_order": "antiferromagnetic", "kind_of_order_is_decided_in_this_method": false}, "notes_on_the_results": {"notes": ["By Löwdin's projections, Cl1's p orbital along the axis of Vzz holds 1.73 electrons, and the two across it 1.88 each on average; Cl2's p orbital along the axis of Vzz holds 1.74 electrons, and the two across it 1.88 each on average; Cl3's p orbital along the axis of Vzz holds 1.74 electrons, and the two across it 1.88 each on average. These counts move charge from anions to cations, so they compare only between sites with like neighbours, and to about 0.03 electron. In our tests an imbalance of under 0.2 electron followed the gradient poorly.", "The remaining notes are on the crystal's structure and ground state.", "The magnetic order is undecided, since the lowest states are too close to rank with confidence."]}, "run_times": {"this_property": ["r²SCAN single point with electric field gradients (32 atoms, 72 k-points, spin-polarised): 1.9 min on 16 vCPUs (AMD EPYC).", "r²SCAN single point (32 atoms, 72 k-points, spin-polarised): 1.9 min on 16 vCPUs (AMD EPYC).", "Together these used 61 vCPU-minutes."]}}